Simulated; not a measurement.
{"formula": "CuAu2ZnAl", "space_group": "P2_1/m", "property": "Bader charges", "method": {"name": "r²SCAN, with Bader's analysis of the density", "program": "our DFT code", "known_error": "In our tests on over 100 crystals, our DFT code's and VASP's mean charges of an element differed by 0.01 e in the median, and by about 0.3 e at most, in perchlorates, where our DFT code's match a calculation with all the electrons."}, "notes": ["Sites are numbered by element in the order of the structure's list, and are given only where an element's atoms differ by 0.05 e or more.", "A Bader charge is not an oxidation state: in a salt it's usually smaller, and in an alloy it also counts how the atoms share the space.", "Our own script averages the atoms' charges, and gives any maximum of the density on a bond between two like atoms of a non-metal or metalloid to those atoms.", "Electrons between the atoms, as in an electride, count as an atom's unless the density has a maximum there.", "The values leave out spin–orbit coupling."], "structure": {"cell": {"a": 6.244, "b": 3.865, "c": 6.285, "beta": 90.92}, "sites": [["Cu", "2e", 0.1566, 0.25, 0.0656], ["Au", "2e", 0.5286, 0.25, 0.8058], ["Au", "2e", 0.9772, 0.25, 0.666], ["Zn", "2e", 0.7645, 0.25, 0.1799], ["Al", "2e", 0.3268, 0.25, 0.44]], "relaxed_in": "r²SCAN", "starting_structure": "a calculated one from the Alexandria database"}, "values": {"mean_charges_e": {"Cu": 0.06, "Au": -1.19, "Zn": 0.46, "Al": 1.86}, "charges_of_unlike_sites_e": {"Au1": -1.44, "Au2": -0.94}, "mean_basin_volumes_Å3": {"Cu": 12.1, "Au": 22.4, "Zn": 11.9, "Al": 7.0}}, "ground_state": {"method": "r²SCAN", "program": "our DFT code", "energy_above_hull_meV_per_atom": 31, "magnetic_order": "none"}, "run_times": {"this_property": ["Our DFT code, r²SCAN single point with Bader charges (10 atoms, 560 k-points): 24 s on 16 vCPUs (AMD EPYC)."]}}